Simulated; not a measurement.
{"property": "core-level binding energies and their shifts (XPS)", "surface": "Mo(110), with half a layer of O in threefold hollows (2×1)", "species": "C4F6 (hexafluorobutadiene), adsorbed whole. 2 of its C are each bonded to 1 Mo of the surface; 3 of its F are each bonded to 1 Mo of the surface. Within the slab 4 Mo–O bonds opened and 4 Mo–O bonds formed.", "structure_from": "r²SCAN+rVV10 in our DFT code relaxed it, after a search with a learned potential. It's the lowest structure found in which the adsorbate stays whole, and its reactions, which may lead lower, weren't searched for. In that functional it lies at -1.26 eV from the clean slab and the free adsorbate.", "series": ["Core levels after adsorption of the fluorocarbons on Mo(110), with half a layer of O in threefold hollows (2×1), changing the carbon frame", "Core levels after adsorption of C4F6 on metals with adsorbed O, changing the metal, with its usual cover of O", "Core levels after adsorption of C4F6 on the metals, nitrides and oxides that meet in selective deposition, changing the surface"], "slab": "The slab was cut from the bulk crystal, with 4 atomic layers. The lowest 2 are held at the bulk's places. Here its cell has 64 Mo, 8 O, 6 F and 4 C in all, on 1.12 nm², which makes 0.89 of the added species per nm². The pattern of O is borrowed from W(110).", "definition": "A binding energy is the energy that takes one electron out of that atom's core shell, with the other electrons relaxed and the nuclei held, as in the main line of an X-ray photoelectron spectrum (XPS). It counts from the Fermi level. For a shift from a gas, the clean face's work function is added. A shift is this line less the other, so that a positive one is a higher binding energy. Its initial-state part is the change in the depth of the shell's Kohn–Sham level without a hole, and its final-state part is the rest, which is negative where the hole is better screened. Satellites, multiplets and vibrations are left out.", "method": "Plane-wave PAW DFT in VASP 6.6.1, in r²SCAN, RPBE and PBEsol, all on that one structure, with a cutoff of 450 eV, real-space projectors, Gaussian smearing of 0.15 eV, a Γ-centred 3×3 mesh, and the Coulomb kernel cut off across the vacuum. The PAW files are Mo_sv, O, F and C. Each energy is the difference of two self-consistent total energies, with and without the hole (ΔSCF). The hole is spherical and has no spin, and the rest of the core is frozen. The runs have no spin. The electron goes to the Fermi level. Our own classical correction, for a charge and its mirror image with the calculated dipole, takes out the repulsion of the hole's periodic images. Charges are Bader's, from critic2, and count the hole's own. They're only a rough guide to a shift, since a hole makes its atom's basin swell, and the border between two atoms of one element moves easily. So a species' gain of Bader electrons overstates what the hole draws from the slab, most of all where its atom is bonded to the surface. A bond here is a distance within about 0.4 Å of the sum of two covalent radii.", "scale": "The calculation gives only differences, so each functional is made to match one measured line of each element, which no shift depends on: F 1s at 694.31 eV in HF gas (as given by Beach, 1985); C 1s at 290.84 eV in CH4 gas (as given by Wang and Chong, 2025); Mo 3d5/2 at 227.9 eV from the Fermi level in molybdenum (as given by the X-Ray Data Booklet).", "known_errors": "Our lab check was on faces of metals, clean and with atoms or small molecules. r²SCAN missed 19 measured shifts of the substrate's own top atoms by 0.07 eV on average, or 20% of their mean size (RPBE by 0.06 eV and PBEsol by 0.06 eV), and by 0.1 at most, and had the right sign in 15 of the 15 of 0.2 eV or more. It missed 34 binding energies by 0.20 eV on average, or 0.05% (RPBE by 0.26 eV and PBEsol by 0.27 eV), and by 0.7 at most. In a change of those from one species or surface to another it missed by 0.29 eV, or 23% of the changes' mean size. That met our own marks. It had no case like this one, with such a species on this sort of substrate, so these values' errors may be larger. On the molecules by which we chose the PAW files, r²SCAN's shifts differed on average from those of all-electron PySCF, whose whole core relaxes, by 0.03 eV for F (3%; 8 molecules; 0.01 eV in the final-state part alone), 0.05 eV for C (1%; 10 molecules; 0.03 eV in the final-state part alone) and 0.17 eV for Mo (3%; 4 molecules; 0.04 eV in the final-state part alone). In tests on Al, Cu or Ru, a line moved by 0.02 eV on average and 0.07 at most with the holes twice as far apart, at the same coverage (6 holes, in PBEsol); by 0.01 eV on average and 0.02 at most with a finer k-mesh (6 holes, in PBEsol); by 0.04 eV on average and 0.14 at most with a cutoff of 600 eV and exact projectors (6 holes, in r²SCAN). At the top of a tall species the holes' distance moved one by 0.11 eV. No thicker slab of a metal was tested. No shift of a surface species from a free molecule was checked against measurements, and such a one also has the error of the face's vacuum level. The lines are for this coverage, and include the field of the species in the other cells. In three PBEsol tests outside metals, a quarter of the coverage moved a line by 0.14 to 0.37 eV, or 14 to 27% of the species' change to the vacuum level. A line also depends on its structure: bonds 0.02 Å shorter moved one molecule's Hf 4f by 0.22 eV.", "substrate": {"about": "Its own lines are of a hole in a supercell of 64 atoms of the bulk crystal, at the slab's calculated lattice. The scales' crystals have lattices of their own, so even a pure metal's line can differ a little from the one that sets its scale.", "binding_energy_eV": {"Mo 3d5/2": {"r²SCAN": 227.9, "RPBE": 227.9, "PBEsol": 227.9}}, "clean_face's_work_function_eV": {"r²SCAN": 5.09, "RPBE": 4.9, "PBEsol": 5.16}, "work_function_with_the_species_in_r²SCAN_eV": 5.55}, "lines": [{"line": "F 1s", "atom": "F1", "which_is": "F in C4F6, bonded to C, and to Mo of the surface", "atoms_like_it_with_itself": 3, "bond_lengths_ang": {"C": [1.43], "surface Mo": [2.37]}, "height_over_the_clean_face's_outermost_heavy_atom_ang": 1.2, "binding_energy_eV": {"r²SCAN": 685.91, "RPBE": 685.85, "PBEsol": 685.94}, "shifts": [{"from": "free C4F6's F bonded to C (the mean of 3 such atoms, at 694.78 eV in r²SCAN)", "eV": {"r²SCAN": -3.78, "RPBE": -3.82, "PBEsol": -3.67}, "initial-state_part_in_r²SCAN_eV": -0.6, "final-state_part_in_r²SCAN_eV": -3.18}], "in_r²SCAN": {"bader_charge_without_and_with_the_hole_e": [-0.65, 0.01], "species'_gain_of_bader_electrons_with_the_hole": 0.52, "range_of_the_like_atoms'_initial-state_shifts_from_this_one_eV": [-0.07, 0.16], "correction_for_the_hole's_images_already_included_eV": -0.03}}, {"line": "C 1s", "atom": "C2", "which_is": "C in C4F6, bonded to 2 F and C, and to Mo of the surface", "atoms_like_it_with_itself": 2, "bond_lengths_ang": {"F": [1.37, 1.44], "C": [1.49], "surface Mo": [2.23]}, "height_over_the_clean_face's_outermost_heavy_atom_ang": 1.1, "binding_energy_eV": {"r²SCAN": 287.66, "RPBE": 287.56, "PBEsol": 287.7}, "shifts": [{"from": "free C4F6's C bonded to 2 F and C", "eV": {"r²SCAN": -3.34, "RPBE": -3.25, "PBEsol": -3.11}, "initial-state_part_in_r²SCAN_eV": -0.64, "final-state_part_in_r²SCAN_eV": -2.7}], "in_r²SCAN": {"bader_charge_without_and_with_the_hole_e": [0.81, 0.11], "species'_gain_of_bader_electrons_with_the_hole": 0.69, "range_of_the_like_atoms'_initial-state_shifts_from_this_one_eV": [0.0, 0.14], "correction_for_the_hole's_images_already_included_eV": -0.02}}, {"line": "F 1s", "atom": "F3", "which_is": "F in C4F6, bonded to C", "atoms_like_it_with_itself": 3, "bond_lengths_ang": {"C": [1.37]}, "height_over_the_clean_face's_outermost_heavy_atom_ang": 1.6, "binding_energy_eV": {"r²SCAN": 685.97, "RPBE": 685.93, "PBEsol": 685.98}, "shifts": [{"from": "free C4F6's F bonded to C (the mean of 3 such atoms, at 694.06 eV in r²SCAN, which lie from 693.71 to 694.76)", "eV": {"r²SCAN": -3.0, "RPBE": -3.03, "PBEsol": -2.92}, "initial-state_part_in_r²SCAN_eV": -0.27, "final-state_part_in_r²SCAN_eV": -2.73}], "in_r²SCAN": {"bader_charge_without_and_with_the_hole_e": [-0.66, 0.02], "species'_gain_of_bader_electrons_with_the_hole": 0.52, "range_of_the_like_atoms'_initial-state_shifts_from_this_one_eV": [-0.02, 0.04], "correction_for_the_hole's_images_already_included_eV": -0.04}}, {"line": "C 1s", "atom": "C4", "which_is": "C in C4F6, bonded to F and 2 C", "atoms_like_it_with_itself": 2, "bond_lengths_ang": {"F": [1.33], "C": [1.34, 1.49]}, "height_over_the_clean_face's_outermost_heavy_atom_ang": 2.1, "binding_energy_eV": {"r²SCAN": 286.24, "RPBE": 286.14, "PBEsol": 286.28}, "shifts": [{"from": "free C4F6's C bonded to 2 C and F", "eV": {"r²SCAN": -2.83, "RPBE": -2.81, "PBEsol": -2.67}, "initial-state_part_in_r²SCAN_eV": -0.16, "final-state_part_in_r²SCAN_eV": -2.67}], "in_r²SCAN": {"bader_charge_without_and_with_the_hole_e": [0.64, -0.48], "species'_gain_of_bader_electrons_with_the_hole": 0.68, "range_of_the_like_atoms'_initial-state_shifts_from_this_one_eV": [0.0, 0.05], "correction_for_the_hole's_images_already_included_eV": -0.04}}, {"line": "Mo 3d5/2", "atom": "Mo5", "which_is": "surface Mo bonded to O and 10 Mo, and to C of the species", "atoms_like_it_with_itself": 2, "bond_lengths_ang": {"O": [2.1], "Mo": "2.61 to 3.22", "species C": [2.24]}, "height_over_the_clean_face's_outermost_heavy_atom_ang": -1.1, "binding_energy_eV": {"r²SCAN": 227.97, "RPBE": 227.93, "PBEsol": 227.92}, "shifts": [{"from": "the substrate's own line", "eV": {"r²SCAN": 0.07, "RPBE": 0.03, "PBEsol": 0.02}, "initial-state_part_in_r²SCAN_eV": 0.17, "final-state_part_in_r²SCAN_eV": -0.1}], "in_r²SCAN": {"bader_charge_without_and_with_the_hole_e": [0.56, 0.11], "correction_for_the_hole's_images_already_included_eV": 0.0}}, {"line": "Mo 3d5/2", "atom": "Mo6", "which_is": "surface Mo bonded to O and 10 Mo, and to F of the species", "atoms_like_it_with_itself": 3, "bond_lengths_ang": {"O": [2.05], "Mo": "2.61 to 3.19", "species F": [2.33]}, "height_over_the_clean_face's_outermost_heavy_atom_ang": -1.1, "binding_energy_eV": {"r²SCAN": 228.15, "RPBE": 228.1, "PBEsol": 228.11}, "shifts": [{"from": "the substrate's own line", "eV": {"r²SCAN": 0.25, "RPBE": 0.2, "PBEsol": 0.21}, "initial-state_part_in_r²SCAN_eV": 0.41, "final-state_part_in_r²SCAN_eV": -0.16}], "in_r²SCAN": {"bader_charge_without_and_with_the_hole_e": [0.54, 0.1], "range_of_the_like_atoms'_initial-state_shifts_from_this_one_eV": [-0.1, 0.01], "correction_for_the_hole's_images_already_included_eV": 0.0}}], "agreement_of_the_functionals": {"shifts_whose_sign_they_agree_on": 5, "shifts_whose_sign_they_disagree_on": 0, "other_shifts_within_0.1_eV_of_zero_in_one_or_more": 1, "their_mean_span": "0.13 eV, or 6% of the shifts' mean size"}, "clean_face's_top_atoms'_binding_energies_in_r²SCAN_eV": ["Mo bonded to 2 O and 10 Mo, 1.1 Å deep: 228.29", "Mo bonded to O and 10 Mo, 1.2 Å deep: 228.05", "Mo bonded to 14 Mo, 3.4 Å deep: 228.01"], "structure": {"about": "In Å, with z along the outward normal. The atoms with lines are numbered, and the rest of the species and the slab's nearest atoms follow.", "cell_ang": [[10.891, 0.0, 0.0], [-3.63, 10.268, 0.0], [0.0, 0.0, 21.0]], "atoms": ["F1 0.00 0.00 0.00", "C2 2.32 -2.52 -0.11", "F3 2.80 -3.71 0.39", "C4 2.23 -0.20 0.84", "Mo5 2.16 -0.07 -2.28", "Mo6 0.45 -2.70 -2.32", "F 0.89 -2.67 -0.02", "C 2.69 -1.45 0.87", "F 3.53 -1.81 1.82", "F 2.63 0.66 1.78", "C 1.36 0.36 -0.23", "F 1.31 1.75 -0.02", "O -1.08 -3.54 -1.26", "O 3.71 0.87 -1.23", "Mo 3.06 -2.57 -2.21", "Mo -0.45 -0.11 -2.32", "Mo 1.25 2.55 -2.33", "O -1.96 -0.98 -1.25", "O 2.74 3.45 -1.26", "O 4.63 -1.70 -1.18", "Mo 1.38 -5.24 -2.40", "Mo -0.51 -3.92 -4.56", "Mo 1.33 -1.37 -4.55", "Mo 3.15 1.23 -4.55", "Mo 5.02 -0.11 -2.40", "Mo -2.42 -2.57 -2.41", "Mo -1.48 -5.13 -2.40", "O 5.36 -4.32 -1.27", "Mo 2.23 -3.91 -4.58", "Mo 0.44 1.21 -4.56", "Mo -1.40 -1.35 -4.54", "Mo 4.12 2.45 -2.40", "Mo 4.06 -1.33 -4.55", "Mo 3.96 -5.19 -2.40", "O -2.75 1.64 -1.24", "O -0.04 -6.06 -1.25"]}, "run_times": ["the ground state of a slab in VASP, in PBEsol and then RPBE and then r²SCAN (82 atoms): 2,875 s on 16 vCPUs (Intel Xeon).", "a core hole of a slab in VASP, in PBEsol and then RPBE and then r²SCAN, 6 runs (82 atoms): 1,967 to 4,062 s each on 16 vCPUs (AMD EPYC)."]}